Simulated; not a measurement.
{"formula": "ThO2", "space_group": "Fm-3m", "property": "the elastic constants, and the bulk, shear and Young's moduli", "method": {"name": "small strains, starting from the crystal as relaxed in LDA", "program": "our DFT code", "run_in": "LDA", "as_run": ["Our DFT code strained the relaxed crystal, in LDA."], "in_general": "The cell is strained slightly along each independent direction, its atoms are relaxed, and the elastic constants are read from the stresses, in the ground state's own method and magnetic order. The moduli are Hill's means for a dense polycrystal at 0 K. They say how a perfect crystal gives at first, and nothing of when it yields or breaks. Our DFT code, VASP or ABINIT gives the forces and stresses, and our own scripts fit the constants to them. Outside our DFT code they also relax the atoms, and they correct VASP's stress for its cutoff."}, "notes": ["Our DFT code strained the relaxed crystal, in LDA."], "values": {"bulk_modulus_in_GPa": 215, "shear_modulus_in_GPa": 101, "Young's_modulus_in_GPa": 262}, "structure": {"cell": {"a": 5.522}, "sites": [["Th", "4a", 0, 0, 0], ["O", "8c", 0.25, 0.25, 0.25]], "relaxed_in": "LDA", "starting_structure": "a measured one from the Crystallography Open Database"}, "notes_on_the_results": {"notes": ["Elastic constants in GPa (atoms relaxed under strains of about 1%): C₁₁ = 386, C₁₂ = 129, C₄₄ = 86.3.", "A polycrystal, by Hill's mean: bulk modulus 215 GPa, shear modulus 101 GPa, Young's modulus 262 GPa, Poisson's ratio 0.30."]}, "run_times": {"this_calculation": ["Our DFT code, LDA relaxation in a fixed cell for the elastic constants, 2 runs (3 atoms, 432 k-points, 3 steps): 5 s each on 4 vCPUs (Intel Xeon)."]}}